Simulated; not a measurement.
{"formula": "Sr3Sb", "space_group": "Pnma", "property": "Bader charges", "method": {"name": "r²SCAN+rVV10, with Bader's analysis of the density", "program": "our DFT code", "known_error": "In our tests on over 100 crystals, our DFT code's and VASP's mean charges of an element differed by 0.01 e in the median, and by about 0.3 e at most, in perchlorates, where our DFT code's match a calculation with all the electrons."}, "notes": ["Sites are numbered by element in the order of the structure's list, and are given only where an element's atoms differ by 0.05 e or more.", "A Bader charge is not an oxidation state: in a salt it's usually smaller, and in an alloy it also counts how the atoms share the space.", "Our own script averages the atoms' charges, and gives any maximum of the density on a bond between two like atoms of a non-metal or metalloid to those atoms.", "Electrons between the atoms, as in an electride, count as an atom's unless the density has a maximum there.", "The values leave out spin–orbit coupling."], "caution": "The crystal's structure or ground state is in some doubt; see the notes after the results.", "structure": {"cell": {"a": 8.596, "b": 10.896, "c": 7.316}, "sites": [["Sr", "4c", 0.0332, 0.25, 0.141], ["Sr", "8d", 0.1738, 0.0593, 0.6595], ["Sb", "4c", 0.378, 0.25, 0.9296]], "relaxed_in": "r²SCAN+rVV10", "starting_structure": "a calculated one from the Alexandria database"}, "values": {"mean_charges_e": {"Sr": 0.76, "Sb": -2.28}, "charges_of_unlike_sites_e": {"Sr1": 1.04, "Sr2": 0.62}, "mean_basin_volumes_Å3": {"Sr": 36.6, "Sb": 61.4}}, "ground_state": {"method": "r²SCAN+rVV10", "program": "our DFT code", "energy_above_hull_meV_per_atom": 75, "magnetic_order": "ferromagnetic", "kind_of_order_is_decided_in_this_method": false}, "notes_on_the_results": {"notes": ["The remaining notes are on the crystal's structure and ground state.", "DFT often gives a metal weak moments that the real one lacks, so this one's may not be real."]}, "run_times": {"this_property": ["Our DFT code, r²SCAN+rVV10 single point with Bader charges (16 atoms, 144 k-points, spin-polarised): 62 s on 16 vCPUs (AMD EPYC)."]}}